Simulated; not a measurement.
{"formula": "Pb3Zn3WO6(PO4)2", "space_group": "P321", "property": "second-order optical susceptibility", "method": {"name": "r²SCAN perturbation theory to third order, for the electrons at low frequency with the ions held", "program": "The DFT code, with our own scripts for the figures over directions", "known_error": "In our tests on 17 crystals with gaps over 1.5 eV in r²SCAN, a main entry was typically 15% from the one measured with infrared light and at worst 3 times it, in NaNO₂, and small entries were far rougher."}, "notes": ["The response has local fields but no excitons, and keeps r²SCAN's own gap, which is about 3.6 eV on its k-mesh, though a mesh can miss the band edges.", "d is half of χ⁽²⁾, in Voigt's notation with x along a and z along c. Symmetry, and Kleinman's at low frequency, gives the entries that aren't listed, and all change sign in the inverted crystal.", "A powder's d is Kurtz and Perry's root mean square over orientations, which ignores phase matching. The largest d is a size, without its sign.", "Miller's ratio is the powder's d over the cube of the mean linear susceptibility.", "r²SCAN can make the gap of an oxide of Zn far too narrow and the electrons' response too large, as in our tests it made ZnO's d₃₃ three times what Zu et al. (arXiv:2304.14532) measured.", "The tests that give the known error had no compound of Pb.", "The values leave out spin–orbit coupling.", "The remaining notes are on the crystal's structure and ground state.", "In a wide-gap oxide of Ti, V, Nb, Ta, Mo or W, the gap in r²SCAN is typically 0 to 15% below the measured edge of absorption, by our tests.", "With spin–orbit coupling a gap in r²SCAN is usually too narrow, so it needn't be nearer the real one than the gap without."], "values": {"powder_d_pm_per_V": 2.13, "largest_d_with_pump_and_harmonic_polarised_alike_pm_per_V": 3.08, "light_polarised_for_that_d": "along a", "d_pm_per_V": {"d11": -3.08}, "refractive_indices_for_light_polarised": {"across c": 2.019, "along c": 1.98}, "miller_ratio_pm_per_V": 0.077}, "structure": {"cell": {"a": 8.413, "c": 5.159}, "sites": [["Pb", "3e", 0.4042, 0, 0], ["Zn", "3f", 0.7481, 0, 0.5], ["W", "1a", 0, 0, 0], ["P", "2d", "1/3", "2/3", 0.5523], ["O", "2d", "1/3", "2/3", 0.2574], ["O", "6g", 0.0901, 0.2145, 0.2143], ["O", "6g", 0.1963, 0.7207, 0.6683]], "relaxed_in": "r²SCAN", "starting_structure": "a measured one from the Crystallography Open Database"}, "ground_state": {"method": "r²SCAN", "program": "dft", "energy_above_hull_meV_per_atom": 0, "magnetic_order": "none"}, "run_times": {"this_property": ["r²SCAN DFPT Raman tensors and χ⁽²⁾ with their ground state (23 atoms, 12 k-points, 36-point k-mesh for the density and further k-points of its own for the field's response): 2.6 min on 16 vCPUs (Intel Xeon)."]}}